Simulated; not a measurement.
{"formula": "LaF3", "space_group": "P6_3cm", "property": "piezoelectric response", "method": {"name": "r²SCAN, from the Berry phases and stresses of strained cells, the Born charges and the vibrations at Γ, at 0 K", "program": "dft", "known_error": "In our tests of r²SCAN on three crystals like wurtzite, d₃₃ was 2 to 20% from the measured one, and a soft crystal's coefficients, or those whose electrons' and atoms' parts largely cancel, can be much further off."}, "notes": ["The remaining notes are on the crystal's structure and ground state.", "The gap of a halide in r²SCAN is typically 25 to 35% too narrow, by our tests."], "caution": "Some of these results are doubtful; see the notes after them.", "values": {"largest_longitudinal_e_C_per_m2": null, "largest_longitudinal_d_pC_per_N": null, "largest_shear_d_pC_per_N": null, "size_of_hydrostatic_d_pC_per_N": null, "largest_longitudinal_g_mV_m_per_N": null, "largest_thickness_coupling_k2_percent": null, "largest_shear_thickness_coupling_k2_percent": null, "largest_clamped_film_e31f_C_per_m2": null, "largest_harvesting_figure_GPa": null, "e_C_per_m2": null, "d_pC_per_N": null}, "structure": {"cell": {"a": 7.179, "c": 7.348}, "sites": [["La", "6c", 0.3267, 0, 0], ["F", "2a", 0, 0, 0.0716], ["F", "4b", "1/3", "2/3", 0.4537], ["F", "6c", 0.2802, 0, 0.3312], ["F", "6c", 0.3755, 0, 0.6686]], "relaxed_in": "r²SCAN", "starting_structure": "a calculated one from the Materials Project"}, "ground_state": {"method": "r²SCAN", "program": "dft", "energy_above_hull_meV_per_atom": 0, "magnetic_order": "none"}, "notes_on_the_results": {"notes": ["No reliable coefficients were found. The lowest vibration at Γ has a frequency of 23i cm⁻¹, which is within its error of zero, so the calculation can't tell whether the crystal would distort. That vibration's kinetic energy is 77% F and 23% La."]}, "run_times": {"this_property": ["r²SCAN DFPT Γ-point phonons, permittivity and Born charges with their ground state (24 atoms, 48 k-points, further k-points of its own for the field's response): 70 s on 16 vCPUs (AMD EPYC)."]}}